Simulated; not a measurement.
{"series": "Capture at the levels of La_Zr–N_O in Hf₀.₅Zr₀.₅O₂ in hafnia's polar orthorhombic form, with Hf and Zr in alternate (001) planes", "what_changes": "the charge", "about": "These values are gathered from the members' own records, and the series may have further members that aren't given here. A pair of members is compared in the methods that have both. The methods disagree on it if two put it in opposite orders, each by more than any stated margin, and it's otherwise too close to tell if one is within that margin. Signs are counted likewise. A percentage is null where the mean size is within the margin. Agreement between methods doesn't show that they're right.", "quantities": [{"quantity": "the level above the valence band, in eV", "methods_and_checks": ["DFT, in supercells of 120 to 224 sites, with the screened hybrid HSE06, r²SCAN with 1/ε∞ of exact exchange (DD-r²SCAN), the middle-range hybrid HISS and plain r²SCAN. Each has its own band edges and its own curves, along the line between the two charges' minima. A small v is a vacancy. HSE06's levels passed their lab check, missing 55 measured ones, mostly in Si, Ge and GaN, by 0.13 eV on average (10% of the gap), while HISS's and r²SCAN's failed it. HSE06's differences within a host missed by 0.14 eV, nearly their own mean size, its only three in oxides were about 0.4 eV too shallow, and no gate oxide or silicon nitride was checked."], "members": [{"member": "(+3/+2)", "note": "It lies on site 3 of O's 4 kinds (2 Hf and 2 Zr at a mean 2.19 Å in the crystal). +3 is never the stable charge. Its own record has further notes. In La_Zr–N_O(+3), N has left its site. In La_Zr–N_O(+2), N has left its site.", "DD-r²SCAN": 1.65, "HISS": 1.8, "r²SCAN": 0.55}, {"member": "(+2/+1)", "note": "It lies on site 2 of O's 4 kinds (2 Hf and 1 Zr at a mean 2.11 Å in the crystal). Its own record has further notes. In La_Zr–N_O(+2), N has left its site.", "HSE06": 1.83, "DD-r²SCAN": 1.99, "HISS": 2.3, "r²SCAN": 0.91}, {"member": "(+1/0)", "note": "It lies on site 3 of O's 4 kinds (2 Hf and 2 Zr at a mean 2.19 Å in the crystal). Its own record has further notes. In La_Zr–N_O(+1), N has left its site.", "HSE06": 1.96, "DD-r²SCAN": 2.37, "HISS": 2.58}, {"member": "(-1/-2)", "note": "It lies on site 3 of O's 4 kinds (2 Hf and 2 Zr at a mean 2.19 Å in the crystal). -1 is never the stable charge. Its own record has further notes.", "HSE06": 2.19, "DD-r²SCAN": 2.65, "HISS": 2.89, "r²SCAN": 1.49}]}, {"quantity": "the mean of the two charges' relaxation energies, in eV", "methods_and_checks": ["DFT, in supercells of 120 to 224 sites, with the screened hybrid HSE06, r²SCAN with 1/ε∞ of exact exchange (DD-r²SCAN), the middle-range hybrid HISS and plain r²SCAN. Each has its own band edges and its own curves, along the line between the two charges' minima. A small v is a vacancy. These missed their lab check: 20 in HSE06, mostly in GaN, were too large by 0.17 eV on average (53% of their mean), as an offset and not a factor, though changes within a host were good to 28%."], "members": [{"member": "(+3/+2)", "note": "It lies on site 3 of O's 4 kinds (2 Hf and 2 Zr at a mean 2.19 Å in the crystal). +3 is never the stable charge. Its own record has further notes. In La_Zr–N_O(+3), N has left its site. In La_Zr–N_O(+2), N has left its site. r²SCAN's rests on an extended curve.", "HSE06": 1.49, "DD-r²SCAN": 1.55, "HISS": 1.64, "r²SCAN": 1.29}, {"member": "(+2/+1)", "note": "It lies on site 2 of O's 4 kinds (2 Hf and 1 Zr at a mean 2.11 Å in the crystal). Its own record has further notes. In La_Zr–N_O(+2), N has left its site. r²SCAN's rests on an extended curve.", "HSE06": 2.95, "DD-r²SCAN": 3.08, "HISS": 3.3, "r²SCAN": 2.72}, {"member": "(+1/0)", "note": "It lies on site 3 of O's 4 kinds (2 Hf and 2 Zr at a mean 2.19 Å in the crystal). Its own record has further notes. In La_Zr–N_O(+1), N has left its site.", "HSE06": 1.61, "DD-r²SCAN": 1.67, "HISS": 1.79, "r²SCAN": 1.41}, {"member": "(-1/-2)", "note": "It lies on site 3 of O's 4 kinds (2 Hf and 2 Zr at a mean 2.19 Å in the crystal). -1 is never the stable charge. Its own record has further notes.", "HSE06": 1.07, "DD-r²SCAN": 1.11}]}, {"quantity": "the classical barrier to capturing an electron, in eV, where the level is in the gap and the curves give one under 2.5", "methods_and_checks": ["DFT, in supercells of 120 to 224 sites, with the screened hybrid HSE06, r²SCAN with 1/ε∞ of exact exchange (DD-r²SCAN), the middle-range hybrid HISS and plain r²SCAN. Each has its own band edges and its own curves, along the line between the two charges' minima. A small v is a vacancy. These missed their lab check: half of 16 in HSE06 were 0.12 to 2.3 eV where the measured activation energy is under 0.09, so a high one doesn't show that the real capture is slow."], "members": [{"member": "(+3/+2)", "note": "It lies on site 3 of O's 4 kinds (2 Hf and 2 Zr at a mean 2.19 Å in the crystal). +3 is never the stable charge. Its own record has further notes. In La_Zr–N_O(+3), N has left its site. In La_Zr–N_O(+2), N has left its site. HSE06's, DD-r²SCAN's, HISS's and r²SCAN's rest on an extended curve."}, {"member": "(+2/+1)", "note": "It lies on site 2 of O's 4 kinds (2 Hf and 1 Zr at a mean 2.11 Å in the crystal). Its own record has further notes. In La_Zr–N_O(+2), N has left its site. HSE06's, DD-r²SCAN's, HISS's and r²SCAN's rest on an extended curve.", "HSE06": 0.01, "DD-r²SCAN": 0.0, "HISS": 0.02, "r²SCAN": 0.01}, {"member": "(+1/0)", "note": "It lies on site 3 of O's 4 kinds (2 Hf and 2 Zr at a mean 2.19 Å in the crystal). Its own record has further notes. In La_Zr–N_O(+1), N has left its site."}, {"member": "(-1/-2)", "note": "It lies on site 3 of O's 4 kinds (2 Hf and 2 Zr at a mean 2.19 Å in the crystal). -1 is never the stable charge. Its own record has further notes."}]}, {"quantity": "the classical barrier to capturing a hole, in eV, where the level is in the gap and the curves give one under 2.5", "methods_and_checks": ["DFT, in supercells of 120 to 224 sites, with the screened hybrid HSE06, r²SCAN with 1/ε∞ of exact exchange (DD-r²SCAN), the middle-range hybrid HISS and plain r²SCAN. Each has its own band edges and its own curves, along the line between the two charges' minima. A small v is a vacancy. These missed their lab check: half of 16 in HSE06 were 0.12 to 2.3 eV where the measured activation energy is under 0.09, so a high one doesn't show that the real capture is slow."], "members": [{"member": "(+3/+2)", "note": "It lies on site 3 of O's 4 kinds (2 Hf and 2 Zr at a mean 2.19 Å in the crystal). +3 is never the stable charge. Its own record has further notes. In La_Zr–N_O(+3), N has left its site. In La_Zr–N_O(+2), N has left its site. DD-r²SCAN's and r²SCAN's rest on an extended curve.", "HSE06": 0.0, "DD-r²SCAN": 0.01, "HISS": 0.02, "r²SCAN": 0.09}, {"member": "(+2/+1)", "note": "It lies on site 2 of O's 4 kinds (2 Hf and 1 Zr at a mean 2.11 Å in the crystal). Its own record has further notes. In La_Zr–N_O(+2), N has left its site.", "HSE06": 0.09, "DD-r²SCAN": 0.04, "HISS": 0.04}, {"member": "(+1/0)", "note": "It lies on site 3 of O's 4 kinds (2 Hf and 2 Zr at a mean 2.19 Å in the crystal). Its own record has further notes. In La_Zr–N_O(+1), N has left its site.", "HSE06": 0.05, "r²SCAN": 0.0}, {"member": "(-1/-2)", "note": "It lies on site 3 of O's 4 kinds (2 Hf and 2 Zr at a mean 2.19 Å in the crystal). -1 is never the stable charge. Its own record has further notes. HSE06's, DD-r²SCAN's and r²SCAN's rest on an extended curve."}]}]}